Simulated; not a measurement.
{"formula": "ErMgPd", "space_group": "P-62m", "property": "surface energy and work function", "of": {"face": "(1 1 -2 0)", "terminations": ["Mg, with 2 Er at 0.29 Å beneath it as cut", "2 Mg, with 3 Pd at 0.90 Å beneath it as cut"]}, "method": {"name": "r²SCAN on a slab", "program": "our DFT code", "known_error": "In our r²SCAN tests, work functions were 0.2 eV too low on average and up to 0.7 (37 faces of 16 crystals), and five elements' mean surface energies within 21% of measurement; compounds' are untested."}, "notes": ["The surface stress is rough: in our test on one face of a metal, it went from 0.8 to 1.9 N/m with the mesh and the thickness.", "The cut breaks 19.5 Er–Mg (3.23 to 3.32 Å), 9.7 Er–Pd (3.00 to 3.04 Å) and 7.8 Mg–Pd (2.84 Å) bonds per nm², for the two new faces together.", "The slab's two sides differ, so its energy and stress are their means, and any pair of numbers is in the order of the terminations.", "The slab is bare and stoichiometric. A learned potential (PET-OMat) chose its cut and starting positions, from which r²SCAN relaxed it, with its middle held. A reconstruction may have been missed, and no other thickness was tried.", "The remaining notes are on the crystal's structure and ground state.", "Er is calculated as trivalent, with its 4f electrons held in the core, so their moment and levels are left out. Its PAW file is pslibrary's, regenerated with an added f projector that was set by agreement with VASP."], "values": {"mean_surface_energy_J_per_m2": 1.1, "work_function_eV": [3.13, 3.38], "mean_tensile_surface_stress_averaged_over_directions_N_per_m": 1.3, "outer_atoms_move_out_from_slab_middle_A": [{"Mg": 0.12}, {"Mg": -0.01}]}, "structure": {"cell": {"a": 7.367, "c": 4.023}, "sites": [["Er", "3f", 0.4121, 0, 0], ["Mg", "3g", 0.755, 0, 0.5], ["Pd", "1a", 0, 0, 0], ["Pd", "2d", "1/3", "2/3", 0.5]], "relaxed_in": "r²SCAN", "starting_structure": "a calculated one from the Materials Project", "slab": {"atoms": 27, "thickness_A": 11.1, "surface_cell": {"a": 4.02, "b": 12.76, "gamma": 90.0}}}, "ground_state": {"method": "r²SCAN", "program": "our DFT code", "energy_above_hull_meV_per_atom": 0, "magnetic_order_without_4f_moments": "none"}, "notes_on_the_results": {"notes": ["Another cut of this face gives 1.15 J/m², as the mean of its two sides."]}, "run_times": {"this_property": ["The learned potential PET-OMat, first guess at the structure, which DFT may not use (9 atoms): 8 s on 4 vCPUs (Intel Xeon).", "The learned potential PET-OMat, screening and relaxations of candidate slabs, 3 runs (at most 112 atoms): from 20 s (1 face) to 4.3 min (10 faces) on 16 vCPUs (AMD EPYC), summing to 5.2 min.", "Our DFT code, r²SCAN relaxation in a fixed cell, 4 runs (cell with vacuum): from 23 s (18 atoms, 45 k-points, 4 steps) to 3.8 min (54 atoms, 18 k-points, 5 steps) on 16 vCPUs, summing to 5.4 min.", "Our DFT code, r²SCAN single point, 5 runs: from 38 s (27 atoms, 64 k-points, cell with vacuum) to 3.4 min (54 atoms, 42 k-points, cell with vacuum) on 16 vCPUs, summing to 6.9 min.", "Our DFT code, r²SCAN single point, 3 runs (9 atoms): from 23 s (1,088 k-points) to 79 s (1,260 k-points) on 4 vCPUs (AMD EPYC), summing to 3.0 min.", "Together these used 4.9 vCPU-hours.", "These runs were for 4 cuts of its faces together."]}}